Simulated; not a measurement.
{"formula": "BaMgSn", "space_group": "Pnma", "property": "Bader charges", "method": {"name": "r²SCAN, with Bader's analysis of the density", "program": "our DFT code", "known_error": "In our tests on over 100 crystals, our DFT code's and VASP's mean charges of an element differed by 0.01 e in the median, and by about 0.3 e at most, in perchlorates, where our DFT code's match a calculation with all the electrons."}, "notes": ["A Bader charge is not an oxidation state: in a salt it's usually smaller, and in an alloy it also counts how the atoms share the space.", "Our own script averages the atoms' charges, and gives any maximum of the density on a bond between two like atoms of a non-metal or metalloid to those atoms.", "The values leave out spin–orbit coupling.", "The remaining notes are on the crystal's structure and ground state.", "The ground state's two gaps alone don't show whether spin–orbit coupling has inverted the bands.", "With spin–orbit coupling a gap in r²SCAN is usually too narrow, unless the bands are inverted, so it needn't be nearer the real one than the gap without."], "caution": "The crystal's structure or ground state is in some doubt; see the notes after the results.", "structure": {"cell": {"a": 8.607, "b": 5.102, "c": 8.881}, "sites": [["Ba", "4c", 0.0056, 0.25, 0.1912], ["Mg", "4c", 0.1513, 0.25, 0.5733], ["Sn", "4c", 0.2937, 0.25, 0.898]], "relaxed_in": "r²SCAN", "starting_structure": "a calculated one from the Open Quantum Materials Database"}, "values": {"mean_charges_e": {"Ba": 1.17, "Mg": 1.33, "Sn": -2.5}, "mean_basin_volumes_Å3": {"Ba": 30.6, "Mg": 10.4, "Sn": 56.5}}, "ground_state": {"method": "r²SCAN", "program": "our DFT code", "energy_above_hull_meV_per_atom": 27, "magnetic_order": "none"}, "notes_on_the_results": {"notes": ["The remaining notes are on the crystal's structure and ground state.", "The crystal lies 27 meV per atom above another structure of this formula, in space group P4/nmm.", "In r²SCAN, a gap as narrow as this crystal's is often half the real one, or less."]}, "run_times": {"this_property": ["Our DFT code, r²SCAN single point with Bader charges (12 atoms, 90 k-points): 21 s on 4 vCPUs (AMD EPYC)."]}}